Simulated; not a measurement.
{"formula": "Mg3Ni2PtIn3", "space_group": "P-62m", "property": "plasma frequency and Fermi velocity", "method": {"name": "r²SCAN", "program": "The DFT code and BoltzTraP2 26.3.1", "known_error": "In our tests on 28 metals, its plasma frequencies missed the measured ones by 13% in the median and were mostly too high, most of all in the magnets Fe and FeSn, at 1.7 and 2.6 times the measured."}, "notes": ["BoltzTraP2 interpolated the bands from 285 irreducible k-points. The sums over the Fermi surface are at 300 K, without spin–orbit coupling. The plasma frequency is Drude's, unscreened. All electrons are taken to have one mean free path λ, which isn't calculated. Correlations that make electrons heavier are left out."], "values": {"plasma_frequency_eV": 4.57, "rms_fermi_velocity_1e5_m_per_s": 6.25, "resistivity_times_mean_free_path_1e-16_ohm_m2": 16.2, "lowest_plasma_frequency_eV": 4.02, "highest_plasma_frequency_eV": 4.83, "resistivity_times_mean_free_path_along_best_axis_1e-16_ohm_m2": 15.7, "resistivity_times_mean_free_path_along_worst_axis_1e-16_ohm_m2": 17.3}, "structure": {"cell": {"a": 7.503, "c": 3.188}, "sites": [["Mg", "3f", 0.2792, 0, 0], ["Ni", "2c", "1/3", "2/3", 0], ["Pt", "1b", 0, 0, 0.5], ["In", "3g", 0.613, 0, 0.5]], "relaxed_in": "r²SCAN", "starting_structure": "a calculated one from the Alexandria database"}, "ground_state": {"method": "r²SCAN", "program": "dft", "energy_above_hull_meV_per_atom": 101, "magnetic_order": "none"}, "notes_on_the_results": {"notes": ["The plasma frequency is 4.83 eV in the ab plane and 4.02 along c, with a root mean square of 4.57. On their own k-mesh, these sums have 0.35 states per eV and atom at the Fermi level.", "The resistivity times λ is 15.7 × 10⁻¹⁶ Ω m² in the ab plane and 17.3 along c, with a harmonic mean of 16.2."]}, "run_times": {"this_property": ["r²SCAN single point with band energies, 2 runs (9 atoms, 324 k-points): 17 s (bands at 56 k-points) and 24 s (bands at 132 k-points) on 4 vCPUs (AMD EPYC).", "r²SCAN single point with band energies, 3 runs (9 atoms, 324 k-points): from 16 s (bands at 285 k-points) to 19 s (bands at 320 k-points) on 16 vCPUs (AMD EPYC), summing to 52 s.", "BoltzTraP2, band interpolation and Boltzmann transport, 3 runs (9 atoms, 5 bands): from 12 s (56 irreducible k-points) to 14 s (285 irreducible k-points) on 4 vCPUs (AMD EPYC), summing to 40 s.", "Together these used 19 vCPU-minutes."]}}